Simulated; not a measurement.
{"formula": "NbFe4Rh", "space_group": "F-43m", "property": "relaxed structure and formation energy", "method": {"name": "r²SCAN", "program": "dft", "known_error": "On magnetic metals in our tests, it missed measured formation enthalpies by 0.08 eV per atom and volumes by 2% on average. Its competing phases and elements may have used any of our builds. Put on one zero, their energies agreed within 0.13 meV per atom in nine of ten, but about one magnetic run in fifty ended in another state."}, "notes": ["A learned potential took the relaxation's first steps, and DFT finished it. No distortion of lower symmetry was looked for, except any that an order of spins or orbitals brings, so the crystal may be unstable against one.", "The hull is built from a list of measured and predicted phases of these elements, in the same method. Most of those were relaxed by a learned potential and then loosely by DFT, which in a few left the potential's cell as it was.", "In our tests the cohesive energies of 22 transition metals missed by 0.4 eV per atom on average, and a compound carries its elements' errors in proportion.", "The states at the Fermi level are averaged over about 0.1 eV.", "The formation energy is relative to bcc Nb, ferromagnetic bcc Fe and fcc Rh.", "Our list of phases has no other structure of this formula, so none was compared.", "r²SCAN puts the magnetic metals Cr, Fe and Co too low in energy beside many of their compounds, so one that has been made can seem unstable, most of all where that element is among its competing phases. In our tests, the formation energies of CoSb, Co₂P, Zr₂Co, HfCo₂, FeGe, FeSi and Cr₃Si lay about 0.1 to 0.2 eV per atom above measured ones, but those of Pt's alloys with Cr or Fe (CrPt₃, FePt, FePt₃ and Fe₃Pt) lay about as far below.", "The calculation leaves out spin–orbit coupling, which is strong on Rh, and can change or remove the moments, and with them the order and any gap.", "r²SCAN can give a metal moments that are too large, or that the real one lacks, and can choose the wrong order."], "values": {"formation_energy_eV_per_atom": -0.09, "energy_above_hull_meV_per_atom": 61, "cohesive_energy_eV_per_atom": 5.18, "band_gap_eV": 0.0, "states_at_fermi_level_per_eV_per_atom": 1.02, "unenhanced_sommerfeld_coefficient_mJ_per_K2_per_mol_of_atoms": 2.39, "density_g_per_cm3": 8.89, "volume_Å3_per_atom": 13.06, "magnetic_order": "ferrimagnetic", "kind_of_order_is_decided_in_this_method": true, "net_moment_μB_per_formula_unit": 9.91, "dimensions_of_bonding": 3, "is_polar": false, "nearest_neighbours_Å": {"Fe–Fe": 2.4, "Fe–Rh": 2.82, "Nb–Fe": 2.82}, "neighbours": {"Nb": "12 Fe at 2.82 Å and 4 Rh at 2.94 Å", "Fe": "6 Fe at 2.40 Å, 3 Rh at 2.82 Å and 3 Nb at 2.82 Å [icosahedron]", "Rh": "12 Fe at 2.82 Å and 4 Nb at 2.94 Å"}, "lowest_mixture_of_other_formulas": [{"formula": "Fe", "share_of_atoms": 0.667}, {"formula": "Nb2Rh", "space_group": "P4_2/mnm", "share_of_atoms": 0.2, "formation_energy_eV_per_atom": -0.365, "structure_is_from": "Alexandria"}, {"formula": "NbRh3", "space_group": "P6_3/mmc", "share_of_atoms": 0.133, "formation_energy_eV_per_atom": -0.582, "structure_is_from": "the Materials Project"}], "energy_above_that_mixture_meV_per_atom": 61}, "structure": {"cell": {"a": 6.792}, "sites": [["Nb", "4a", 0, 0, 0], ["Fe", "16e", 0.6248, 0.6248, 0.6248], ["Rh", "4c", 0.25, 0.25, 0.25]], "relaxed_in": "r²SCAN", "before_relaxation": {"source": "a calculated one from the Alexandria database", "space_group": "F-43m", "cell": {"a": 6.729}, "sites": [["Nb", "4a", 0, 0, 0], ["Fe", "16e", 0.6251, 0.6251, 0.6251], ["Rh", "4c", 0.25, 0.25, 0.25]]}}, "run_times": {"relaxation_and_ground_state": ["The learned potential PET-OMat, first guess at the structure, which DFT may not use (6 atoms): 7 s on 4 vCPUs (AMD EPYC).", "r²SCAN single point (6 atoms, 5×5×5 k-mesh, spin-polarised): 11 s on 4 vCPUs (AMD EPYC).", "r²SCAN relaxation (6 atoms, 8×8×8 k-mesh, spin-polarised, 5 steps): 16 s on 4 vCPUs (AMD EPYC).", "r²SCAN relaxation, 2 runs (spin-polarised): 17 s (12 atoms, 256 k-points, 5 steps) and 18 s (6 atoms, 8×8×8 k-mesh, 6 steps) on 16 vCPUs (AMD EPYC).", "r²SCAN single point, 11 runs: from 5 s (6 atoms, 432 k-points, light settings) to 32 s (12 atoms, 216 k-points, spin-polarised, light settings) on 4 vCPUs (AMD EPYC), summing to 3.2 min.", "r²SCAN single point (12 atoms, 784 k-points, spin-polarised): 25 s on 16 vCPUs (AMD EPYC).", "r²SCAN single point with band energies (6 atoms, 10×10×10 k-mesh, bands at 108 k-points, spin-polarised): 27 s on 4 vCPUs (AMD EPYC).", "Together these used 33 vCPU-minutes."]}}